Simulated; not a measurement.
{"property": "XPS core-level shifts at a defect", "host": "monoclinic HfO₂", "formula": "HfO2", "space_group": "P2_1/c", "defect": "Si on a site of Hf next to Zr on a site of Hf", "symbol": "Si_Hf–Zr_Hf(0)", "charge": 0, "series": ["Core-level shifts of Si in monoclinic HfO₂", "Core-level shifts of Zr in monoclinic HfO₂", "Core-level shifts of the host's atoms around a guest on a site of Hf next to Zr on a site of Hf in monoclinic HfO₂"], "method": "Every value is calculated by DFT, and not measured, in the plane-wave PAW program VASP 6.6.1. The cell has 144 sites, on a lattice from r²SCAN in our DFT code, with one mean-value k-point, a cutoff of 410 eV and the PAW files Hf_sv_GW, O, Si_GW and Zr_sv. The start is the lowest state of this charge in an earlier search of many sites, shapes and spins, in r²SCAN and HSE06. Its relaxation is in the meta-GGA r²SCAN, as a closed shell. That state's bonds, charges and core levels are used to choose at most three atoms, within 5.5 Å of the defect. On that structure, r²SCAN, the screened hybrid HSE06 and the GGA PBEsol give each one's binding energy as the difference of two total energies (ΔSCF), without and with a whole core hole. Its electron leaves the cell, the valence electrons relax, and the atoms and the other core electrons are held. The hole has no spin, and there is no spin–orbit coupling. Such an energy holds a constant of the PAW file, so only its shift is given, from a reference in the same supercell. Our own code aligns each cell with the perfect one by its far atoms' core levels, and takes out the potential of a charged defect's images, as Kumagai and Oba's point charges (Phys. Rev. B 89, 195205) in the crystal's calculated static permittivity. Bader charges are from critic2, with the smooth valence density summed in the whole density's basins, so they can differ from all-electron ones. The warm-ups start from neutral atoms' density, which in a charged cell draws a harmless warning from VASP's mixer (BRMIX).", "definitions": "A positive shift is to a higher binding energy. It's that between two peaks of one sample, with one Fermi level, in the limit of few defects. A defect that moves the Fermi level also moves all the peaks together, which isn't counted. A charged defect's own potential is counted, with no screening by free carriers or by a nearby defect of the other sign. The initial-state part is from the Kohn–Sham core level in the ground state, and the screening part is the rest, which is negative where the electrons screen the hole better than at the reference. The final state is the one that an SCF with a closed shell reached, and there are no satellites, widths or intensities. Few atoms lie beside a dilute defect, so a shift doesn't show that its peak could be seen. A small v is a vacancy.", "lab_check": "This method missed its lab check, whose mark was a mean miss of 25%. On 36 shifts of a host's atom with one or two known bonds changed, r²SCAN's mean miss was 0.63 eV, or 56% of the measured shifts' mean size (59% in HSE06 and 52% in PBEsol). Of the 34 that were measured at 0.3 eV or more, it gave 33 the right sign and 1 almost no shift, but it gave the smaller shift of Si–H in silicon the wrong sign. All are lines of O, C, Si, Ge or As, so no metal's line was checked, and none was measured at a lone defect in a bulk crystal. They are of the same bond at a surface, at an interface or in a film, where its strain, screening and charge differ. Our shift was too large in 13 of the 14 where our defect was charged (mostly O–H), and too small in 15 of the 22 where it was neutral. On 6 shifts between two forms of a guest, mostly in heavily doped or implanted samples, r²SCAN's mean miss was 2.55 eV (89%), with every sign right. Most of that miss is from two shifts in SiO₂ between forms of opposite charge, which it made about 2.5 times too large.", "known_error": "In our tests in r²SCAN, a cell about twice as large moved 35 shifts at 16 charged defects by a mean 0.02 eV (1.5% of their mean size) and at most 0.08, and 12 shifts at 6 neutral ones by a mean 0.04 eV (6%) and at most 0.15, at a deep defect in silicon. A cutoff of 600 eV with harder PAW files for the light elements moved 20 shifts by a mean 0.01 eV (0.7%). Like atoms' core levels in the perfect cells differ by up to 0.04 eV, and mostly by under 0.01, so a shift of under 0.1 eV means little. Searching 61 defects again, with three times the random moves, found a lower state at 7 of their 183 stable charges (4%).", "notes": ["In our tests on a few gas molecules, the frozen core of this PAW file for Si made Si 2p shifts about 10% larger than all-electron ΔSCF's in PySCF with bonds to F or Cl, and about 20% with bonds to O."], "lines": [{"line": "Si 2p", "atom": "Si1", "which": "the defect's own Si", "neighbours_in_r²SCAN": "4 O at 1.64 to 1.73 Å", "Bader_charge_in_r²SCAN_e": 3.16, "against": "the line of Si_Hf(0) in the same crystal", "shift_eV": {"r²SCAN": -0.03, "HSE06": -0.03, "PBEsol": -0.03}, "agreement_between_methods": "The three methods agree that it's within 0.1 eV of zero. They span 0.00 eV.", "parts_in_r²SCAN_eV": {"initial_state": -0.03, "screening": 0.0}, "alignment_and_images_included_in_r²SCAN_eV": 0.01, "reference_sites_in_r²SCAN": [{"neighbours": "4 O at 1.64 to 1.73 Å", "Bader_charge_e": 3.15}]}, {"line": "Zr 3d", "atom": "Zr2", "which": "the defect's own Zr", "neighbours_in_r²SCAN": "7 O at 2.02 to 2.37 Å", "Bader_charge_in_r²SCAN_e": 2.67, "against": "the line of Zr_Hf(0) in the same crystal", "shift_eV": {"r²SCAN": 0.01, "HSE06": 0.0, "PBEsol": 0.0}, "agreement_between_methods": "The three methods agree that it's within 0.1 eV of zero. They span 0.01 eV.", "parts_in_r²SCAN_eV": {"initial_state": 0.01, "screening": 0.0}, "alignment_and_images_included_in_r²SCAN_eV": -0.07, "reference_sites_in_r²SCAN": [{"neighbours": "7 O at 2.05 to 2.26 Å", "Bader_charge_e": 2.66}]}, {"line": "O 1s", "atom": "O5", "which": "the O whose bonds the defect changes most, or one of several such, which is on or near a site of its own, 1.7 Å from the nearest part of the defect", "neighbours_in_r²SCAN": "1 Si at 1.70 Å, 1 Zr at 2.37 Å and 2 Hf at 2.43 to 2.77 Å", "Bader_charge_in_r²SCAN_e": -1.51, "against": "the line of O on the same kind of site in the perfect crystal", "shift_eV": {"r²SCAN": 0.32, "HSE06": 0.28, "PBEsol": 0.25}, "shift_from_the_mean_line_of_all_its_sites_eV": {"r²SCAN": 0.56, "HSE06": 0.54, "PBEsol": 0.49}, "agreement_between_methods": "The three methods agree on the sign. They span 0.07 eV, or 25% of their mean size.", "parts_in_r²SCAN_eV": {"initial_state": 0.21, "screening": 0.11}, "alignment_and_images_included_in_r²SCAN_eV": -0.05, "reference_sites_in_r²SCAN": [{"is_this_atom's": true, "share": 0.5, "neighbours": "4 Hf at 2.14 to 2.25 Å", "Bader_charge_e": -1.35, "shift_from_the_mean_eV": 0.24}, {"share": 0.5, "neighbours": "3 Hf at 2.04 to 2.14 Å", "Bader_charge_e": -1.29, "shift_from_the_mean_eV": -0.24}]}], "structure_in_r²SCAN": {"shape": "One Si lies 0.53 Å from a 7-fold site of Hf, with 4 O at 1.64 to 1.73 Å. One Zr lies on a 7-fold site of Hf, with 7 O at 2.02 to 2.37 Å. Those two atoms are 3.64 Å apart.", "largest_force_eV_per_Å": 0.04, "triplet_above_the_closed_shell_at_this_structure_and_k_point_eV": 4.66, "nearest_and_most_shifted_atoms": {"columns": "atom, x, y and z (Å from the defect's middle), Bader charge (e), and initial-state shift (eV; Hf 4f, O 1s, Si 2p and Zr 3d) from its own site in the perfect crystal, or for one of the defect's own atoms from its reference", "rows": ["Si1 1.346 1.218 0.145 +3.16 -0.03", "Zr2 -1.345 -1.218 -0.145 +2.67 +0.01", "O3 2.619 0.217 0.419 -1.47 +0.58", "O4 1.935 2.590 -0.586 -1.50 +0.55", "O5 0.338 0.290 -0.864 -1.51 +0.21", "O6 1.443 1.808 1.766 -1.46 +0.58", "O7 -2.613 0.221 0.502 -1.28 -0.09", "O8 -3.074 -2.360 -0.497 -1.30 +0.00", "O9 -0.376 -0.359 1.533 -1.30 -0.49", "O10 -2.006 -0.597 -2.071 -1.31 +0.17", "O11 -0.744 -2.832 1.169 -1.35 -0.11", "O12 -0.259 -2.777 -1.446 -1.36 +0.04", "O13 -0.928 2.506 1.256 -1.31 -0.71", "O14 -0.478 2.586 -1.646 -1.29 -0.70", "Hf15 3.304 0.838 2.383 +2.64 +0.29", "Hf16 -1.816 0.887 2.371 +2.66 -0.26", "Hf17 -1.377 3.855 -0.235 +2.65 -0.36"]}, "references": {"Si_Hf(0)": "One Si lies 0.52 Å from a 7-fold site of Hf, with 4 O at 1.64 to 1.73 Å.", "Zr_Hf(0)": "One Zr lies on a 7-fold site of Hf, with 7 O at 2.05 to 2.26 Å."}, "primitive_cell_Å": ["5.1136 0.0000 -0.0068", "0.0000 5.1816 0.0000", "-0.8647 0.0000 5.2237"], "supercell_matrix": [[-1, 2, -1], [1, 2, 1], [2, -1, -1]], "nearest_image_Å": 12.4}, "run_times": ["r²SCAN relaxation in VASP, with core levels and a triplet's single point, 3 runs (144 atoms): 491 to 555 s each on 16 vCPUs (Intel Xeon).", "r²SCAN relaxation of the perfect cell in VASP, with core levels and Bader charges (144 atoms): 341 s on 16 vCPUs (AMD EPYC).", "r²SCAN single point in VASP, and its Bader charges in critic2, 4 runs (144 atoms): 196 to 280 s each on 16 vCPUs (AMD EPYC, Intel Xeon).", "r²SCAN single points without a core hole and with each, in VASP, from a semilocal warm-up, 4 runs (144 atoms): 379 to 922 s each on 16 vCPUs (AMD EPYC, Intel Xeon).", "HSE06 single point without a core hole, in VASP, from a semilocal warm-up, 4 runs (144 atoms): 1,096 to 2,164 s each on 16 vCPUs (AMD EPYC, Intel Xeon).", "HSE06 single point with a core hole, in VASP, from a semilocal warm-up, 7 runs (144 atoms): 1,254 to 2,163 s each on 16 vCPUs (AMD EPYC, Intel Xeon).", "PBEsol single points without a core hole and with each, in VASP, from a semilocal warm-up, 4 runs (144 atoms): 199 to 549 s each on 16 vCPUs (AMD EPYC).", "PBEsol single point without a core hole, in VASP, from a semilocal warm-up (144 atoms): 222 s on 16 vCPUs (AMD EPYC)."]}